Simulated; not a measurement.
{"formula": "Ca2Cu6P5", "space_group": "I4/mmm", "property": "Bader charges", "method": {"name": "r²SCAN, with Bader's analysis of the density", "program": "our DFT code", "known_error": "In our tests on over 100 crystals, our DFT code's and VASP's mean charges of an element differed by 0.01 e in the median, and by about 0.3 e at most, in perchlorates, where our DFT code's match a calculation with all the electrons."}, "notes": ["Sites are numbered by element in the order of the structure's list, and are given only where an element's atoms differ by 0.05 e or more.", "A Bader charge is not an oxidation state: in a salt it's usually smaller, and in an alloy it also counts how the atoms share the space.", "Our own script averages the atoms' charges, and gives any maximum of the density on a bond between two like atoms of a non-metal or metalloid to those atoms.", "Electrons between the atoms, as in an electride, count as an atom's unless the density has a maximum there."], "structure": {"cell": {"a": 3.984, "c": 24.503}, "sites": [["Ca", "4e", 0, 0, 0.149], ["Cu", "4d", 0, 0.5, 0.25], ["Cu", "8g", 0, 0.5, 0.0536], ["P", "2a", 0, 0, 0], ["P", "4e", 0, 0, 0.3024], ["P", "4e", 0, 0, 0.3944]], "relaxed_in": "r²SCAN", "starting_structure": "a calculated one from the Materials Project"}, "values": {"mean_charges_e": {"Ca": 1.41, "Cu": 0.23, "P": -0.84}, "charges_of_unlike_sites_e": {"Cu1": 0.18, "Cu2": 0.25}, "mean_basin_volumes_Å3": {"Ca": 12.6, "Cu": 12.5, "P": 18.9}}, "ground_state": {"method": "r²SCAN", "program": "our DFT code", "energy_above_hull_meV_per_atom": 1, "magnetic_order": "none"}, "run_times": {"this_property": ["Our DFT code, r²SCAN single point with Bader charges (13 atoms, 484 k-points): 39 s on 4 vCPUs (AMD EPYC)."]}}